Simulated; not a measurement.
{"fragment": "Cl", "formula": "Cl", "covered_by": "O*, 12 in the cell, or 10.7 a nm²", "face": "Mo(110)", "about": "Part of a network of reactions for the thermal atomic layer deposition of Mo on itself. The slab was cut from the crystal at rev-vdW-DF2's lattice (a = 3.149 Å), and is 6.7 Å thick, with its lowest 50% of atoms held. In rev-vdW-DF2's tests of this slab with Cl, CO and an adatom, a finer k-mesh than the energies' moved an energy of adsorption by up to 0.03 eV (1.5%), a wider cell (where the site was the same) by 0.02 eV (0.8%), and more held layers by 0.02 eV (0.9%), where the percentages are of those energies' mean size. ", "method": "Plane-wave PAW DFT in our DFT code. rev-vdW-DF2 made the structures and vibrations, from starts that learned potentials proposed, and r²SCAN+rVV10, optB88-vdW and RPBE are single points on those structures. optB88-vdW is close kin to rev-vdW-DF2, so their agreement shows little. RPBE has no dispersion, so it binds large fragments too weakly, to the slab and to each other. A star marks what is adsorbed. Energies are electronic, with no zero-point energy unless they say so. PET-MAD ran with D3 dispersion. The slab is Mo64, with its lowest 32 atoms held, in a cell of 1.12 nm² by 22.5 Å, with a dipole correction. Its k-mesh is 2×2 shifted for structures and 3×3 for energies, which are extrapolated from a Gaussian smearing of 0.2 eV. Each energy had a search for lower electronic states. rev-vdW-DF2's also tested for a magnet, and the other methods have spin only where it found one. In a bond or a structure the slab's atoms are marked (s) and the layer's (l), and z is from the slab's highest atom under the layer alone. Atoms count as bonded within 1.22 times the sum of their covalent radii plus 0.1 Å, and hollows of different stacking aren't told apart. Wavenumbers are with the slab held still, so by the reduced mass the stretch of a bond to one of its atoms is too low, by up to about half where that atom is much the lighter. The layer is held still too, so the stretch of a heavy atom's bond to one of its light atoms can be several times too low. The layer's copies are spectators, and whatever the equation names is added to them. Every structure has that same count, which stay whole on the slab but are arranged anew, and its energy is taken against the layer alone, as its own search arranged it, which needn't be the lowest way. What is added can squeeze the spectators into the rest of a small cell, which can cost more than on a wide face at this coverage. Only a metal atom that is added, bare or in a complex, may bond to spectators, and not if one of its ligands is their like. Any other bond to one counts as another species, and so as another step. Whether such a layer would form, or last at a process's temperature, isn't tested here.", "the_layer_alone_in_rev-vdW-DF2": {"copies_by_their_bonds": {"O to 3 Mo": 11, "O to 4 Mo": 1}}, "known_errors": ["Against 9 binding energies of H, O and small molecules on Ru, Rh and Ir, derived from measurements, the mean absolute error was 0.33 eV (29% of the mean size) in rev-vdW-DF2, 0.49 (43%) in r²SCAN+rVV10, 0.33 (29%) in optB88-vdW and 0.29 (25%) in RPBE. In rev-vdW-DF2, all of them were too strong. RPBE's error is mostly that of NH₃ and two alkanes, which it binds too weakly or not at all. In rev-vdW-DF2, 7 differences between them of over 0.2 eV (0.61 on average) were 25% off, and 100% had the right sign. So rev-vdW-DF2 missed our pass mark (0.2 eV and 25%, with differences under 50% off and 85% right in sign). Trends between faces are barely tested. No measured case had a halogen, a precursor or a large ligand, or was on Mo or a compound.", "That check is of clean faces. Among spectators only two values were checked, water's binding among O on Ru and CO's barrier to burning among O on Rh (with 0.44 of a layer, against the measured 0.5), and the mean absolute error was 0.18 eV (20% of the mean size) in rev-vdW-DF2, 0.33 (37%) in r²SCAN+rVV10, 0.18 (21%) in optB88-vdW and 0.27 (30%) in RPBE. These are too few for a pass.", "A lower arrangement may exist. A fragment that is no step's reactant has seldom had such a start.", "Of 161 random states and tops on covered faces, a search twice as long from another seed found one lower by over 0.1 eV for 29 (18%), by 1.12 eV at most, and only a higher one for 25. It found one for 1 of the 2 that had none.", "In 14 random cases with no spin in the narrower cells, VASP's r²SCAN+rVV10 gave the saddles' heights over their two ends within 0.008 eV of this program's on average (1.0% of their mean size), and 0.04 eV at worst."], "search": "The learned potential PET-MAD relaxed 72 starts, and then 32 changes to the lowest. Another learned potential relaxed the lowest again. DFT relaxed 5 of the proposed structures.", "reaction": "Cl(g) → Cl*", "its_energy_eV": {"covered": {"rev-vdW-DF2": -4.0, "r²SCAN+rVV10": -4.11, "optB88-vdW": -3.94, "RPBE": -3.34, "range": "0.77 eV, 20% of their mean size (0.17 eV without RPBE)", "signs": "agree"}, "clean": {"rev-vdW-DF2": -4.42, "r²SCAN+rVV10": -4.57, "optB88-vdW": -4.37, "RPBE": -3.83}}, "rise_from_the_clean_face_eV": {"rev-vdW-DF2": 0.42, "r²SCAN+rVV10": 0.46, "optB88-vdW": 0.43, "RPBE": 0.49, "range": "0.07 eV, 16% of their mean size (0.04 eV without RPBE)", "signs": "agree"}, "in_rev-vdW-DF2": {"bonded": "Cl to 3 Mo", "bonded_on_the_clean_face": "Cl to 3 Mo", "bonds_to_the_slab_Å": {"Cl1–Mo(s)": [2.53, 2.58, 2.59]}, "bader_charge_e": -0.51, "work_function_eV": {"the_layer_alone": 5.94, "with_it": 5.98}, "wavenumbers_cm-1": "137 150 251", "to_the_nearest_spectators_Å": ["Cl1–O(l) 3.17", "Cl1–O(l) 3.36", "Cl1–O(l) 3.43"], "structure_Å": "Cl1 0.00 0.00 1.83; Mo(s) -1.41 -0.97 -0.11; Mo(s) 1.26 -0.86 -0.19; Mo(s) 0.18 1.68 -0.13; O(l) 2.54 -1.74 1.07; O(l) -2.76 -1.79 1.14; O(l) 1.57 2.89 0.88"}, "run_times": ["a search for a fragment's layers with the learned potential PET-MAD (89 atoms): 1,288 s on 16 vCPUs (AMD EPYC).", "anneals by molecular dynamics, and relaxations with a learned potential, and not DFT (76 atoms): 125 s on one shared H100.", "relaxations with a learned potential, and not DFT, 2 runs (76 to 77 atoms): 2 s each on one shared H100.", "rev-vdW-DF2 relaxation of a slab in our DFT code, 10 runs (76 to 77 atoms): 40 to 150 s each on 16 vCPUs (AMD EPYC, Intel Xeon).", "rev-vdW-DF2 single point on a slab in our DFT code, with a search for lower electronic states, 3 runs (76 to 77 atoms): 17 to 361 s each on 16 vCPUs (AMD EPYC).", "a search for a fragment's poses with the learned potential PET-MAD (65 atoms): 40 s on 16 vCPUs (AMD EPYC).", "a search for a fragment's poses among spectators with the learned potential PET-MAD (77 atoms): 244 s on 16 vCPUs (Intel Xeon).", "r²SCAN+rVV10 single point on a slab in our DFT code, with a search for lower electronic states, 2 runs (76 to 77 atoms): 117 to 197 s each on 16 vCPUs (AMD EPYC).", "optB88-vdW single point on a slab in our DFT code, with a search for lower electronic states, 2 runs (76 to 77 atoms): 35 to 62 s each on 16 vCPUs (AMD EPYC).", "RPBE single point on a slab in our DFT code, with a search for lower electronic states, 2 runs (76 to 77 atoms): 31 to 141 s each on 16 vCPUs (AMD EPYC, Intel Xeon).", "rev-vdW-DF2 force constants of an adsorbate by finite differences in our DFT code (77 atoms): 95 s on 16 vCPUs (AMD EPYC)."]}